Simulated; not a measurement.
{"formula": "Zr5GaSn3", "space_group": "P6_3/mcm", "property": "optical response and colour of a metal", "method": {"name": "r²SCAN", "program": "dft", "known_error": "In our tests on 21 metals, its reflectance near 633 nm missed the measured one by 4 percentage points in the median, but by 19 to 28 in copper, TiN and AuAl₂, and in an earlier test by 38 in VN."}, "notes": ["The spectrum is that of independent particles, without local fields or spin–orbit coupling. The free electrons' damping isn't calculated, but taken as 0.1 eV. The transitions between bands are smeared by 0.1 eV, and their lifetimes, which would smooth peaks and dips, are left out.", "A reflectance is a flat surface's at normal incidence, and the colour is that of its mirror reflection in daylight. They and ε are means over polarisations. The film is free-standing and has that mean ε, and the sunlight is AM1.5G. The sphere is far smaller than the wavelength, and a value for a range is a mean over photon energy.", "The lowest plasmon is taken as the first energy at which ε₁ rises through zero with an ε₂ under 2, or under 5 if that zero is sharp. The strongest peak of energy loss can lie far higher. Over 8 eV ε₁ often grazes zero, so the plasmon can be many eV wide, and another zero could have counted. Its energy hasn't been tested against measurement."], "structure": {"cell": {"a": 8.697, "c": 5.892}, "sites": [["Zr", "4d", "1/3", "2/3", 0], ["Zr", "6g", 0.2647, 0, 0.25], ["Ga", "2b", 0, 0, 0], ["Sn", "6g", 0.6111, 0, 0.25]], "relaxed_in": "r²SCAN", "starting_structure": "a measured one from the Crystallography Open Database"}, "values": {"unscreened_plasma_energy_of_free_electrons_eV": 2.76, "least_unscreened_plasma_energy_over_polarisations_eV": 2.02, "polarisation_of_plasmon_and_onset": "along c", "lowest_plasmon_eV": 16.85, "interband_onset_eV": null, "reflectance_percent": {"450 nm": 45, "550 nm": 49, "633 nm": 50, "650 nm": 50}, "permittivity_at_633_nm": {"ε1": 6.0, "ε2": 19}, "interband_ε2": {"0.5 eV": 36, "0.75 eV": 35, "1 eV": 23, "1.25 eV": 18, "1.5 eV": 18, "2 eV": 19, "3 eV": 14, "5 eV": 11}, "colour_CIELAB": {"L*": 75, "a*": 0, "b*": 4, "C*": 4}, "sunlight_absorbed_by_an_opaque_piece_percent": 49, "daylight_through_a_10_nm_film_percent": 25, "width_of_hyperbolic_range_eV": 0.0, "absorption_of_a_small_sphere_in_water_um2_per_um3": {"400 to 700 nm": 14, "700 to 1350 nm": 5.3}, "mean_interband_ε2_from_800_to_2500_nm": 25}, "ground_state": {"method": "r²SCAN", "program": "dft", "energy_above_hull_meV_per_atom": 0, "magnetic_order": "none"}, "notes_on_the_results": {"notes": ["The free electrons' plasma energy is 2.76 eV (2.0 across c and 3.8 along c). The plasmon is given for light polarised along c, where the crystal conducts best. That polarisation's ε₁ first rises through zero at 1.35 eV, but with an ε₂ of 22 that is too damped to count as a plasmon. The lowest zero that is sharp, or has little loss, is the plasmon at 16.85 eV.", "Up to 8 eV, the mean ε₂ of the transitions between bands has a local peak of 22 at 1.7 eV. For light polarised along c, the ε₂ of the transitions between bands is already over 1 at 0.3 eV, the lowest energy that is looked at, so no onset is given. A clear window, in which it stays under 1 just above the plasmon, is looked for only where the plasmon lies under 5 eV.", "At 633 nm, by axis, ε is 9.2 + 21i across c and −0.35 + 16i along c.", "The absorption of a small sphere of it in water has no strong, clear peak between 0.5 and 5 eV, but rises to 44 μm² per μm³ by 5 eV. The sphere's plasmon needs ε₁ near −3.5 and a small ε₂.", "From 4.73 eV to 5.57 eV, ε₁ is negative for one polarisation and positive for another, and that is the widest of several such stretches. But to count as hyperbolic it has to be larger in size than ε₂ in both, and no such range is 0.05 eV wide. Within that stretch it comes nearest at 5.44 eV, where ε is 0.96 + 11i across c and −1.8 + 10i along c."]}, "run_times": {"this_property": ["r²SCAN single point with independent-particle optics (18 atoms, 200 k-points, 160 empty bands): 74 min on 4 vCPUs (AMD EPYC)."]}}